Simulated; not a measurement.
{"formula": "NbFe3B2", "space_group": "Cmmm", "property": "plasma frequency and Fermi velocity", "method": {"name": "r²SCAN", "program": "The DFT code and BoltzTraP2 26.3.1", "known_error": "In our tests on 28 metals, its plasma frequencies missed the measured ones by 13% in the median and were mostly too high, most of all in the magnets Fe and FeSn, at 1.7 and 2.6 times the measured."}, "notes": ["BoltzTraP2 interpolated the bands from 497 irreducible k-points. The sums over the Fermi surface are at 300 K, without spin–orbit coupling. The plasma frequency is Drude's, unscreened. All electrons are taken to have one mean free path λ, which isn't calculated. Correlations that make electrons heavier are left out.", "These are the figures of the magnetic order that is given, and can change much with that order.", "The remaining notes are on the crystal's structure and ground state.", "r²SCAN puts the magnetic metals Cr, Fe and Co too low in energy beside many of their compounds, so one that has been made can seem unstable, most of all where that element is among its competing phases.", "r²SCAN can give a metal moments that are too large, or that the real one lacks, and can choose the wrong order."], "caution": "The crystal's structure or ground state is in some doubt; see the notes after the results.", "structure": {"cell": {"a": 4.717, "b": 8.854, "c": 2.936}, "sites": [["Nb", "2a", 0, 0, 0], ["Fe", "2c", 0.5, 0, 0.5], ["Fe", "4f", 0.25, 0.25, 0.5], ["B", "4i", 0, 0.3448, 0]], "relaxed_in": "r²SCAN", "starting_structure": "a calculated one from the Alexandria database"}, "values": {"plasma_frequency_eV": 4.07, "rms_fermi_velocity_1e5_m_per_s": 3.16, "resistivity_times_mean_free_path_1e-16_ohm_m2": 10.5, "lowest_plasma_frequency_eV": 3.08, "highest_plasma_frequency_eV": 4.8, "resistivity_times_mean_free_path_along_best_axis_1e-16_ohm_m2": 8.21, "resistivity_times_mean_free_path_along_worst_axis_1e-16_ohm_m2": 18.1, "spin_polarisation_of_current_percent": 16}, "ground_state": {"method": "r²SCAN", "program": "dft", "energy_above_hull_meV_per_atom": 242, "magnetic_order": "ferrimagnetic"}, "notes_on_the_results": {"notes": ["The plasma frequency is 4.80 eV along c, 4.13 along a and 3.08 along b, with a root mean square of 4.07.", "The resistivity times λ is 8.21 × 10⁻¹⁶ Ω m² along c, 9.25 along a and 18.1 along b, with a harmonic mean of 10.5.", "The mean plasma frequency is 3.09 eV for the majority spin and 2.64 eV for the minority spin, which add in squares. In these sums the two spins have 0.22 and 0.43 states per eV and atom, with root-mean-square velocities of 4.15 and 2.52 × 10⁵ m/s. With one relaxation time, the current's spin polarisation is 16%, in favour of the majority spin.", "The remaining notes are on the crystal's structure and ground state.", "The crystal's relaxation began in space group P6/mmm with 6 atoms in the primitive cell, and didn't keep that symmetry.", "Against the structure on which the magnetic orders were first compared, the lowest one's relaxation strains the crystal by up to 5.6% and shifts atoms by up to 0.10 Å."]}, "run_times": {"this_property": ["r²SCAN single point with band energies, 3 runs (6 atoms, 1,800 k-points, spin-polarised): from 13 s (bands at 198 k-points) to 26 s (bands at 320 k-points) on 16 vCPUs (Intel Xeon), summing to 52 s.", "BoltzTraP2, band interpolation and Boltzmann transport, 2 runs (6 atoms, 8 bands): 5 s (198 irreducible k-points) and 6 s (497 irreducible k-points) on 4 vCPUs (AMD EPYC).", "Together these used 15 vCPU-minutes."]}}